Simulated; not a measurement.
{"formula": "Hf2Pt", "space_group": "I4/mmm", "property": "orbital make-up of the electronic states", "method": {"name": "r²SCAN, with Löwdin's projections of the states", "program": "our DFT code", "known_error": "In our tests on 61 crystals, our DFT code and VASP agreed within 0.05 eV on a centre and 1 point on a share nine times in ten, but another choice of orbitals often changes a share by 10 to 60% of itself, and typically moves a centre by 0.1 eV, or by 0.3 for an early metal's d and 0.7 for a metal's p."}, "notes": ["Our DFT code projects the states on free atoms' orbitals, made orthogonal by Löwdin's method, and our own script averages over energy, so counts and shares are approximate.", "A shell's centre is the mean energy of the middle 80% of its filled states, over all its element's atoms, and its marks are the means around their 10% and 90% points. Its count includes its share of the bonds, so a formally empty shell has one too.", "Energies are from the Fermi level, and states are counted down to −12 eV, or −17 for Hf 5d. A shell may have gaps between its marks, so its centre is a mean and needn't be a level. Weight in a distant band can pull a mark far out, and the centre too.", "Densities of states are of both spins, and are converged to about 5%, except beside narrow peaks and in dips. Those at the Fermi level are averaged over about 0.1 eV, so beside a steep edge they take in its tail.", "The rest of the states lies in shells that aren't named, such as most elements' outer s, or in no orbital, as between the atoms. Most metals' empty p shells aren't projected on, so their neighbours' counts and shares take in part of that weight.", "These states are calculated without spin–orbit coupling, which would split Hf 5d and Pt 5d."], "values": {"filled_shells": {"Hf 5d": {"electrons_per_atom": 3.0, "centre_eV": -2.15, "lower_mark_eV": -5.1, "upper_mark_eV": -0.5}, "Pt 5d": {"electrons_per_atom": 8.9, "centre_eV": -4.13, "lower_mark_eV": -5.2, "upper_mark_eV": -2.1}}, "states_at_the_fermi_level_per_eV_per_atom": 0.47, "mean_states_per_eV_per_atom_in_ranges_from_the_fermi_level": {"−1.5 to 0 eV": 0.9, "−0.3 to 0 eV": 0.54, "0 to 0.3 eV": 0.46, "0 to 1.5 eV": 0.72}, "shares_at_the_fermi_level_percent": {"Hf 5d": 64, "Pt 5d": 14, "the rest": 22}, "states_at_the_fermi_level_per_eV_per_atom_of_its_element": {"Hf 5d": 0.45, "Pt 5d": 0.2}}, "structure": {"cell": {"a": 3.303, "c": 10.575}, "sites": [["Hf", "4e", 0, 0, 0.3428], ["Pt", "2a", 0, 0, 0]], "relaxed_in": "r²SCAN", "starting_structure": "a calculated one from the Open Quantum Materials Database"}, "ground_state": {"method": "r²SCAN", "program": "our DFT code", "energy_above_hull_meV_per_atom": 44, "magnetic_order": "none"}, "notes_on_the_results": {"notes": ["Within 1.5 eV of the Fermi level the density of states, per eV and atom and averaged over about 0.1 eV, is highest (2.32) at −0.90 eV. It stays above half of that from −1.08 to −0.73 eV. Within 1.5 eV of the Fermi level it is lowest (0.36) at −1.35 eV.", "The remaining notes are on the crystal's structure and ground state.", "The crystal lies 44 meV per atom above another structure of this formula, one built by analogy with a form of Zr₂Pt, in space group Fd-3m."]}, "run_times": {"this_property": ["Our DFT code, r²SCAN single point with density of states (3 atoms, 11×11×11 k-mesh, 21×21×21 k-mesh for the density of states): 56 s on 4 vCPUs (Intel Xeon)."]}}